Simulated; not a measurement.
{"property": "core-level binding energies and their shifts (XPS)", "surface": "bare GaN(10-10)", "species": "iPrOH (isopropanol), after a reaction on the surface. It is split into C3H7O (bonded to the surface's Ga) and H (bonded to the surface's N). Within the adsorbate 1 O–H bond opened.", "structure_from": "r²SCAN+rVV10 in our DFT code relaxed it, after a search with a learned potential. That search was for the whole adsorbate and met this product on the way, so other products may lie lower, and the barrier to it wasn't calculated. In that functional it lies at -2.58 eV from the clean slab and the free adsorbate.", "series": ["Core levels of the products of the adsorption of water and the alcohols, ROH, on bare GaN(10-10), changing the group R", "Core levels of the products of the adsorption of iPrOH on the bare nonpolar faces of hexagonal semiconductors, changing the compound"], "slab": "The slab was cut from the bulk crystal, with 4 bilayers and a bare, relaxed back. The lowest 2 are held. Here its cell has 48 Ga, 48 N, 3 C, O and 8 H in all, on 0.99 nm², which makes 1.01 of the added species per nm².", "definition": "A binding energy is the energy that takes one electron out of that atom's core shell, with the other electrons relaxed and the nuclei held, as in the main line of an X-ray photoelectron spectrum (XPS). It counts from the clean face's vacuum level, with the substrate's own lines held where they are on the clean face, as spectra are aligned in practice. A measured spectrum counts from the sample's Fermi level, and so lies several eV lower, so it's the distances between the lines here, the substrate's included, that compare with one. A shift is this line less the other, so that a positive one is a higher binding energy. Its initial-state part is the change in the depth of the shell's Kohn–Sham level without a hole, and its final-state part is the rest, which is negative where the hole is better screened. Satellites, multiplets and vibrations are left out.", "method": "Plane-wave PAW DFT in VASP 6.6.1, in r²SCAN, HSE06 and PBEsol, all on that one structure, with a cutoff of 450 eV, real-space projectors, Gaussian smearing of 0.05 eV, the Γ point, and the Coulomb kernel cut off across the vacuum. The PAW files are Ga_d, N_GW, C, O and H. Each energy is the difference of two self-consistent total energies, with and without the hole (ΔSCF). The hole is spherical and has no spin, and the rest of the core is frozen. The runs have no spin. The electron leaves the slab. Our own classical correction turns the thin slab, with a hole in every cell, into a thick solid with one hole. It treats the hole as a charge in a layered dielectric (after Komsa and Pasquarello, Phys. Rev. Lett. 110, 095505, 2013), whose permittivity is the slab's own answer to a field in r²SCAN. With a hole the bands' fillings are held, with few or no empty bands, so VASP's warnings of too few bands and of their order are expected. The energy is minimised until a step gains under 3 meV, or for at most 16 steps (twice, if those still gain over 30), in PBEsol from the ground state's orbitals, and then in each other functional from the last one's. That aims at the state which grows out of the ground state, though where the hole pulls an empty level down, electrons can drift into it. Charges are Bader's, from critic2, and count the hole's own. They're only a rough guide to a shift, since a hole makes its atom's basin swell, and the border between two atoms of one element moves easily. So a species' gain of Bader electrons overstates what the hole draws from the slab, most of all where its atom is bonded to the surface. A bond here is a distance within about 0.4 Å of the sum of two covalent radii.", "scale": "The calculation gives only differences, so each functional is made to match one measured line of each element, which no shift depends on: O 1s at 539.9 eV in H2O gas (as given by Ozaki et al., 2016); C 1s at 290.84 eV in CH4 gas (as given by Wang and Chong, 2025); Ga 2p3/2 at 1116.4 eV from the Fermi level in gallium (as given by the X-Ray Data Booklet), with HSE06 made to match r²SCAN on GaMe3 gas instead; N 1s at 405.52 eV in NH3 gas (as given by Jana and Herbert, 2023). ", "known_errors": "Our lab check was on OH, water and small molecules on oxides, half of them on TiO₂. r²SCAN missed 14 measured shifts between two lines of one element in one sample by 0.30 eV on average, or 11% of their mean size (HSE06 by 0.31 eV and PBEsol by 0.29 eV), and by 1.1 at most, and had the right sign in 14 of the 14 of 0.2 eV or more. It missed 4 distances between lines of unlike elements by 0.34 eV on average, or 0.16% (HSE06 by 0.26 eV and PBEsol by 0.53 eV), and by 0.5 at most. That met our own marks. It had no case like this one, with such a species on this sort of substrate, so these values' errors may be larger. The scale of Ga is set in a metallic crystal, and carries over to other materials less well. On such scales r²SCAN's binding energies of gases were off from measurements by -0.1 to +0.1 eV for Sn, -1.2 to -0.3 eV for Ti, -1.1 to -0.3 eV for Cr, +0.3 to +0.4 eV for Fe and +0.2 to +0.9 eV for Co (at most 0.3%), and no other element was tested. A distance between such a line and another element's has that error too, and shifts between like compounds should be surer. On the molecules by which we chose the PAW files, r²SCAN's shifts differed on average from those of all-electron PySCF, whose whole core relaxes, by 0.03 eV for O (2%; 8 molecules; 0.05 eV in the final-state part alone), 0.05 eV for C (1%; 10 molecules; 0.03 eV in the final-state part alone), 0.04 eV for Ga (2%; 4 molecules; 0.29 eV in the final-state part alone) and 0.04 eV for N (1%; 8 molecules; 0.02 eV in the final-state part alone). In tests on a few insulators and semiconductors, a line moved by 0.03 eV on average and 0.16 at most with the holes twice as far apart, at the same coverage (21 holes, in PBEsol); by 0.03 eV on average and 0.10 at most with a thicker slab (9 holes, in PBEsol); by 0.01 eV on average and 0.08 at most with a finer k-mesh (15 holes, in PBEsol); by 0.03 eV on average and 0.13 at most with a cutoff of 600 eV and exact projectors (9 holes, in r²SCAN). Between our thin slabs of one compound, the distance of the substrate's own lines from each other varies by up to about 0.4 eV (0.7 in SrTiO₃). No shift of a surface species from a free molecule was checked against measurements, and such a one also has the error of the face's vacuum level. The lines are for this coverage, and include the field of the species in the other cells. In three PBEsol tests outside metals, a quarter of the coverage moved a line by 0.14 to 0.37 eV, or 14 to 27% of the species' change to the vacuum level. A line also depends on its structure: bonds 0.02 Å shorter moved one molecule's Hf 4f by 0.22 eV.", "substrate": {"about": "Its own lines are of a hole on one atom near the clean slab's middle, which is only 5 Å under its outermost atoms, moved by their initial-state shifts to the mean of that element's atoms there.", "binding_energy_eV": {"Ga 2p3/2": {"r²SCAN": 1121.56, "HSE06": 1121.52, "PBEsol": 1121.49}, "N 1s": {"r²SCAN": 401.79, "HSE06": 401.79, "PBEsol": 402.08}}, "electronic_permittivity_in_the_slab's_middle_in_r²SCAN": 5.9, "change_of_the_vacuum_level_from_the_clean_face's_in_r²SCAN_eV": -0.1}, "lines": [{"line": "O 1s", "atom": "O1", "which_is": "O in C3H7O, bonded to C, and to Ga of the surface", "atoms_like_it_with_itself": 1, "bond_lengths_ang": {"C": [1.42], "surface Ga": [1.8]}, "height_over_the_clean_face's_outermost_heavy_atom_ang": 1.9, "binding_energy_eV": {"r²SCAN": 535.26, "HSE06": 535.17, "PBEsol": 535.43}, "shifts": [{"from": "free iPrOH's O bonded to H and C", "eV": {"r²SCAN": -3.23, "HSE06": -3.32, "PBEsol": -3.13}, "initial-state_part_in_r²SCAN_eV": -0.7, "final-state_part_in_r²SCAN_eV": -2.53}], "in_r²SCAN": {"bader_charge_without_and_with_the_hole_e": [-1.23, -0.71], "species'_gain_of_bader_electrons_with_the_hole": 0.26, "correction_for_the_hole's_images_already_included_eV": 3.57}}, {"line": "C 1s", "atom": "C2", "which_is": "C in C3H7O, bonded to H, O and 2 C", "atoms_like_it_with_itself": 1, "bond_lengths_ang": {"H": [1.1], "O": [1.42], "C": [1.52, 1.53]}, "height_over_the_clean_face's_outermost_heavy_atom_ang": 2.6, "binding_energy_eV": {"r²SCAN": 290.55, "HSE06": 290.55, "PBEsol": 290.61}, "shifts": [{"from": "free iPrOH's C bonded to H, O and 2 C", "eV": {"r²SCAN": -1.7, "HSE06": -1.75, "PBEsol": -1.7}, "initial-state_part_in_r²SCAN_eV": -0.13, "final-state_part_in_r²SCAN_eV": -1.57}], "in_r²SCAN": {"bader_charge_without_and_with_the_hole_e": [0.6, -0.54], "species'_gain_of_bader_electrons_with_the_hole": 0.17, "correction_for_the_hole's_images_already_included_eV": 3.74}}, {"line": "C 1s", "atom": "C3", "which_is": "C in C3H7O, bonded to 3 H and C", "atoms_like_it_with_itself": 1, "bond_lengths_ang": {"H": [1.09, 1.09, 1.09], "C": [1.52]}, "height_over_the_clean_face's_outermost_heavy_atom_ang": 4.0, "binding_energy_eV": {"r²SCAN": 289.29, "HSE06": 289.27, "PBEsol": 289.33}, "shifts": [{"from": "free iPrOH's C bonded to 3 H and C (the mean of 2 such atoms, at 290.64 eV in r²SCAN, which lie from 290.56 to 290.73)", "eV": {"r²SCAN": -1.35, "HSE06": -1.39, "PBEsol": -1.35}, "initial-state_part_in_r²SCAN_eV": -0.14, "final-state_part_in_r²SCAN_eV": -1.21}], "in_r²SCAN": {"bader_charge_without_and_with_the_hole_e": [0.05, -1.09], "species'_gain_of_bader_electrons_with_the_hole": 0.14, "correction_for_the_hole's_images_already_included_eV": 4.04}}, {"line": "C 1s", "atom": "C4", "which_is": "C in C3H7O, bonded to 3 H and C", "atoms_like_it_with_itself": 1, "bond_lengths_ang": {"H": [1.09, 1.09, 1.11], "C": [1.53]}, "height_over_the_clean_face's_outermost_heavy_atom_ang": 2.6, "binding_energy_eV": {"r²SCAN": 289.31, "HSE06": 289.32, "PBEsol": 289.3}, "shifts": [{"from": "free iPrOH's C bonded to 3 H and C (the mean of 2 such atoms, at 290.64 eV in r²SCAN, which lie from 290.56 to 290.73)", "eV": {"r²SCAN": -1.34, "HSE06": -1.34, "PBEsol": -1.37}, "initial-state_part_in_r²SCAN_eV": 0.42, "final-state_part_in_r²SCAN_eV": -1.76}], "in_r²SCAN": {"bader_charge_without_and_with_the_hole_e": [-0.03, -1.11], "species'_gain_of_bader_electrons_with_the_hole": 0.15, "correction_for_the_hole's_images_already_included_eV": 3.69}}, {"line": "Ga 2p3/2", "atom": "Ga5", "which_is": "surface Ga bonded to 3 N, and to O of the species", "atoms_like_it_with_itself": 1, "bond_lengths_ang": {"N": [1.94, 1.95, 1.96], "species O": [1.8]}, "height_over_the_clean_face's_outermost_heavy_atom_ang": 0.1, "binding_energy_eV": {"r²SCAN": 1121.72, "HSE06": 1121.71, "PBEsol": 1121.62}, "shifts": [{"from": "the substrate's own line", "eV": {"r²SCAN": 0.15, "HSE06": 0.19, "PBEsol": 0.13}, "initial-state_part_in_r²SCAN_eV": -0.2, "final-state_part_in_r²SCAN_eV": 0.35}], "in_r²SCAN": {"bader_charge_without_and_with_the_hole_e": [1.72, 2.05], "correction_for_the_hole's_images_already_included_eV": 3.24}}, {"line": "N 1s", "atom": "N6", "which_is": "surface N bonded to H and 3 Ga", "atoms_like_it_with_itself": 1, "bond_lengths_ang": {"H": [1.02], "Ga": [1.93, 1.93, 1.96]}, "height_over_the_clean_face's_outermost_heavy_atom_ang": 0.0, "binding_energy_eV": {"r²SCAN": 402.56, "HSE06": 402.57, "PBEsol": 402.75}, "shifts": [{"from": "the substrate's own line", "eV": {"r²SCAN": 0.77, "HSE06": 0.78, "PBEsol": 0.67}, "initial-state_part_in_r²SCAN_eV": 0.03, "final-state_part_in_r²SCAN_eV": 0.74}], "in_r²SCAN": {"bader_charge_without_and_with_the_hole_e": [-1.51, -1.33], "correction_for_the_hole's_images_already_included_eV": 3.17}}], "agreement_of_the_functionals": {"shifts_whose_sign_they_agree_on": 6, "shifts_whose_sign_they_disagree_on": 0, "their_mean_span": "0.08 eV, or 6% of the shifts' mean size"}, "clean_face's_top_atoms'_binding_energies_in_r²SCAN_eV": ["N bonded to 3 Ga, 0.0 Å deep: 400.98", "Ga bonded to 3 N, 0.3 Å deep: 1122.21", "Ga bonded to 4 N, 0.8 Å deep: 1121.22", "N bonded to 4 Ga, 0.9 Å deep: 402.21"], "structure": {"about": "In Å, with z along the outward normal. The atoms with lines are numbered, and the rest of the species and the slab's nearest atoms follow.", "cell_ang": [[10.845, 0.0, 0.0], [-4.937, 9.095, 0.0], [0.0, 0.0, 24.0]], "atoms": ["O1 0.00 0.00 0.00", "C2 -0.25 -1.16 0.77", "C3 0.16 -0.86 2.20", "C4 -1.73 -1.56 0.71", "Ga5 -0.10 0.19 -1.79", "N6 -1.02 1.92 -1.90", "H -2.37 -0.69 0.84", "H -1.95 -2.07 -0.25", "H -1.98 -2.30 1.47", "H 0.35 -2.00 0.39", "H 1.20 -0.55 2.22", "H -0.45 -0.05 2.60", "H 0.04 -1.74 2.84", "H -1.14 2.13 -0.91", "Ga -2.75 1.70 -2.71", "Ga 0.11 3.25 -2.71", "N -1.18 -1.10 -2.76", "N 1.58 0.40 -2.74", "Ga -2.94 -1.16 -2.06", "N 7.34 6.48 -1.88", "N 4.56 4.96 -1.86", "Ga 5.64 6.28 -2.67", "N 0.36 2.69 -4.58", "N -2.42 1.18 -4.59", "Ga 8.44 7.81 -2.65", "N 7.20 3.42 -2.74", "N 9.99 4.94 -2.74", "N 1.76 3.44 -1.84", "N -3.81 0.42 -1.84", "Ga 2.60 1.86 -2.09", "Ga -1.48 -0.53 -4.61", "Ga 1.28 0.97 -4.60", "N -3.97 -2.63 -2.72", "Ga 8.19 4.92 -2.14", "Ga 2.86 4.75 -2.64"]}, "run_times": ["the ground state of a slab in VASP, in PBEsol and then r²SCAN and then HSE06, with its answer to a field (108 atoms): 2,507 s on 16 vCPUs (AMD EPYC).", "a core hole of a slab in VASP, in PBEsol and then r²SCAN and then HSE06, 6 runs (108 atoms): 974 to 1,619 s each on 16 vCPUs (AMD EPYC, Intel Xeon)."]}